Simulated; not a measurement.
{"formula": "(SCl3)(ICl4)", "space_group": "P2_1/c", "property": "orbital make-up of the electronic states", "method": {"name": "r²SCAN+rVV10, with Löwdin's projections of the states", "program": "our DFT code", "known_error": "In our tests on 61 crystals, our DFT code and VASP agreed within 0.05 eV on a centre and 1 point on a share nine times in ten, but another choice of orbitals often changes a share by 10 to 60% of itself, and typically moves a centre by 0.1 eV, or by 0.3 for an early metal's d and 0.7 for a metal's p."}, "notes": ["Our DFT code projects the states on free atoms' orbitals, made orthogonal by Löwdin's method, and our own script averages over energy, so counts and shares are approximate.", "A shell's centre is the mean energy of the middle 80% of its filled states, over all its element's atoms, and its marks are the means around their 10% and 90% points. Its count includes its share of the bonds, so a formally empty shell has one too.", "Energies are from the valence-band top, and states are counted down to −17 eV. A shell may have gaps between its marks, so its centre is a mean and needn't be a level. Weight in a distant band can pull a mark far out, and the centre too.", "The shares of the highest filled and the lowest empty state are means over any states that are degenerate with them. Those within 0.3 eV can differ, since a flatter band nearby can outweigh that state.", "The rest of the states lies in shells that aren't named, such as most elements' outer s, or in no orbital, as between the atoms.", "These states are calculated without spin–orbit coupling, which would split I 5p.", "The remaining notes are on the crystal's structure and ground state.", "In a crystal of molecules, the gap in r²SCAN+rVV10 was typically 35 to 45% narrower than by G₀W₀ in our tests."], "structure": {"cell": {"a": 10.389, "b": 12.384, "c": 8.105, "beta": 109.14}, "sites": [["S", "4e", 0.1402, 0.0847, 0.2453], ["I", "4e", 0.2709, 0.596, 0.343], ["Cl", "4e", 0.0996, 0.1059, 0.4704], ["Cl", "4e", 0.1079, 0.0608, 0.8633], ["Cl", "4e", 0.1076, 0.7252, 0.4199], ["Cl", "4e", 0.2552, 0.5495, 0.7993], ["Cl", "4e", 0.2824, 0.1997, 0.2695], ["Cl", "4e", 0.4207, 0.0376, 0.7671], ["Cl", "4e", 0.4224, 0.7457, 0.3287]], "relaxed_in": "r²SCAN+rVV10", "starting_structure": "a measured one from the Crystallography Open Database"}, "values": {"filled_shells": {"S 3p": {"electrons_per_atom": 3.2, "centre_eV": null, "lower_mark_eV": null, "upper_mark_eV": -3.8}, "I 5p": {"electrons_per_atom": 3.9, "centre_eV": null, "lower_mark_eV": null, "upper_mark_eV": -0.2}, "Cl 3p": {"electrons_per_atom": 5.2, "centre_eV": -2.49, "lower_mark_eV": -5.9, "upper_mark_eV": -1.0}}, "shares_within_0.3_eV_of_the_valence_band_top_percent": {"Cl 3p": 57, "I 5p": 42, "the rest": 1}, "shares_within_0.3_eV_of_the_conduction_band_bottom_percent": {"Cl 3p": 48, "S 3p": 26, "I 5p": 12, "the rest": 14}, "shares_of_the_highest_filled_state_percent": {"Cl 3p": 54, "I 5p": 44, "the rest": 1}, "shares_of_the_lowest_empty_state_percent": {"Cl 3p": 47, "S 3p": 27, "I 5p": 11, "the rest": 15}}, "ground_state": {"method": "r²SCAN+rVV10", "program": "our DFT code", "energy_above_hull_meV_per_atom": 0, "magnetic_order": "none"}, "notes_on_the_results": {"notes": ["Part of S 3p lies far down, among the s bands, which pull its lower mark down to −16.4 eV, and can pull its centre too, which comes out at −7.61 eV, so neither is given as a value.", "Part of I 5p lies far down, among the s bands, which pull its lower mark down to −8.9 eV, and can pull its centre too, which comes out at −3.62 eV, so neither is given as a value."]}, "run_times": {"this_property": ["Our DFT code, r²SCAN+rVV10 single point with density of states (36 atoms, 36 k-points, 240-point k-mesh for the density of states): 3.9 min on 16 vCPUs (Intel Xeon)."]}}